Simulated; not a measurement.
{"formula": "Ca5Y3S8", "space_group": "R-3m", "property": "Bader charges", "method": {"name": "r²SCAN, with Bader's analysis of the density", "program": "our DFT code", "known_error": "In our tests on over 100 crystals, our DFT code's and VASP's mean charges of an element differed by 0.01 e in the median, and by about 0.3 e at most, in perchlorates, where our DFT code's match a calculation with all the electrons."}, "notes": ["A Bader charge is not an oxidation state: in a salt it's usually smaller, and in an alloy it also counts how the atoms share the space.", "Our own script averages the atoms' charges, and gives any maximum of the density on a bond between two like atoms of a non-metal or metalloid to those atoms.", "Electrons between the atoms, as in an electride, count as an atom's unless the density has a maximum there."], "values": {"mean_charges_e": {"Ca": 1.45, "Y": 1.84, "S": -1.6}, "mean_basin_volumes_Å3": {"Ca": 13.2, "Y": 15.4, "S": 30.2}}, "structure": {"cell": {"a": 7.918, "c": 19.541}, "sites": [["Ca", "3a", 0, 0, 0], ["Ca", "3b", 0, 0, 0.5], ["Ca", "9d", 0.5, 0, 0.5], ["Y", "9e", 0.5, 0, 0], ["S", "6c", 0, 0, 0.2516], ["S", "18h", 0.1652, 0.8348, 0.5848]], "relaxed_in": "r²SCAN", "starting_structure": "a calculated one from the Alexandria database"}, "ground_state": {"method": "r²SCAN", "program": "our DFT code", "energy_above_hull_meV_per_atom": 18, "magnetic_order": "none"}, "run_times": {"this_property": ["Our DFT code, r²SCAN single point with Bader charges (16 atoms, 320 k-points): 11 s on 16 vCPUs (AMD EPYC)."]}}